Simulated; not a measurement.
{"formula": "CoP4O11", "space_group": "P2_1/c", "property": "relaxed structure and formation energy", "method": {"name": "r²SCAN+U (U = 2.3 eV on Co)", "program": "dft", "known_error": "On oxides and halides with a U in our tests, it missed measured formation enthalpies by 0.03 eV per atom and volumes by 1% on average. Its competing phases and elements may have used one too. Put on one zero, their energies agreed within 0.13 meV per atom in nine of ten, but about one magnetic run in fifty ended in another state."}, "notes": ["A learned potential took the relaxation's first steps, and DFT finished it. No distortion of lower symmetry was looked for, except any that an order of spins or orbitals brings, so the crystal may be unstable against one.", "The hull is built from a list of measured and predicted phases of these elements, in the same method. Most of those were relaxed by a learned potential and then loosely by DFT, which in a few left the potential's cell as it was.", "The energies of the metals with a U, and of O₂, F₂ and Cl₂, each have a shift that is fitted to measured formation enthalpies.", "A label such as P1 counts that element's sites, in the structure's order.", "The formation energy is relative to Co's fitted energy, black P (measured enthalpies usually start from red P or else from white P, which lies higher) and O₂'s fitted energy.", "Our list of phases has no other structure of this formula, so none was compared.", "In our tests on oxides, the gap in r²SCAN with a U missed measured ones by 0.5 eV on average, and was about as often too wide as too narrow.", "r²SCAN+U can choose the wrong magnetic order, or give one to a crystal that really has none."], "caution": "Some of these results are doubtful; see the notes after them.", "structure": {"cell": {"a": 5.374, "b": 22.308, "c": 7.461, "beta": 110.2}, "sites": [["Co", "4e", 0.0044, 0.1141, 0.3707], ["P", "4e", 0.3077, 0.072, 0.8118], ["P", "4e", 0.3219, 0.6783, 0.5522], ["P", "4e", 0.3957, 0.6955, 0.9654], ["P", "4e", 0.4019, 0.0355, 0.2061], ["O", "4e", 0.0733, 0.076, 0.6396], ["O", "4e", 0.0862, 0.655, 0.4031], ["O", "4e", 0.1914, 0.6825, 0.0499], ["O", "4e", 0.2192, 0.0454, 0.3108], ["O", "4e", 0.2324, 0.0451, 0.9793], ["O", "4e", 0.2538, 0.6943, 0.7337], ["O", "4e", 0.3409, 0.5658, 0.2524], ["O", "4e", 0.3519, 0.1632, 0.4856], ["O", "4e", 0.4289, 0.1357, 0.8837], ["O", "4e", 0.4473, 0.5369, 0.7036], ["O", "4e", 0.462, 0.7334, 0.4974]], "relaxed_in": "r²SCAN+U (U = 2.3 eV on Co)", "before_relaxation": {"source": "a measured one from the Crystallography Open Database", "space_group": "P2_1/c", "cell": {"a": 5.32, "b": 22.263, "c": 7.408, "beta": 110.07}, "sites": [["Co", "4e", 0.0039, 0.1141, 0.37], ["P", "4e", 0.3058, 0.072, 0.813], ["P", "4e", 0.3231, 0.6783, 0.5546], ["P", "4e", 0.398, 0.6959, 0.9685], ["P", "4e", 0.4031, 0.0348, 0.2081], ["O", "4e", 0.0712, 0.076, 0.6412], ["O", "4e", 0.085, 0.6552, 0.4059], ["O", "4e", 0.1921, 0.6828, 0.0529], ["O", "4e", 0.2226, 0.0448, 0.3147], ["O", "4e", 0.2313, 0.0451, 0.9812], ["O", "4e", 0.2565, 0.6927, 0.7373], ["O", "4e", 0.3379, 0.5648, 0.25], ["O", "4e", 0.347, 0.1639, 0.4812], ["O", "4e", 0.4263, 0.1358, 0.8841], ["O", "4e", 0.4464, 0.5372, 0.7022], ["O", "4e", 0.4626, 0.7331, 0.4994]]}}, "values": {"formation_energy_eV_per_atom": -2.236, "energy_above_hull_meV_per_atom": 0, "band_gap_eV": 3.82, "gap_is_direct": false, "least_direct_gap_eV": 3.89, "density_g_per_cm3": 2.84, "volume_Å3_per_atom": 13.12, "magnetic_order": "ferromagnetic", "kind_of_order_is_decided_in_this_method": false, "net_moment_μB_per_formula_unit": 3.0, "dimensions_of_bonding": 3, "is_polar": false, "nearest_neighbours_Å": {"P–O": 1.46, "Co–O": 2.05}, "neighbours": {"Co": "6 O at 2.05 to 2.13 Å [CoO₆ octahedron, angles 86 to 94°]", "P1, P2, P3 and P4": "4 O at 1.46 to 1.64 Å", "O1, O2, O3, O4, O7 and O8": "1 P at 1.46 to 1.47 Å and 1 Co at 2.05 to 2.13 Å (P–O–Co 133 to 170°)", "O5, O6, O9, O10 and O11": "2 P at 1.56 to 1.64 Å (129 to 149° apart)"}, "lowest_mixture_of_other_formulas": [{"formula": "CoP2O6", "space_group": "C2/c", "share_of_atoms": 0.562, "formation_energy_eV_per_atom": -2.231, "structure_is_from": "the Materials Project"}, {"formula": "P2O5", "space_group": "Pnma", "share_of_atoms": 0.438, "formation_energy_eV_per_atom": -2.224, "structure_is_from": "the Materials Project"}], "energy_above_that_mixture_meV_per_atom": -8}, "measured": ["Measured at an unlisted temperature: a = 5.320 Å, b = 22.263 Å, c = 7.408 Å and β = 110.07° (Zeitschrift für Kristallographie 208, 374, 1993; COD 8104074). The relaxed volume is 1.9% larger. In the measured cell, the relaxed fractional coordinates put every atom within 0.05 Å of its measured place.", "Measured: volume 12.88 Å³/atom (diffraction)."], "notes_on_the_results": {"notes": ["Another state ties with parallel spins, which are shown by convention.", "The lowest orders that were compared lie within 1 meV per magnetic atom of each other, so in this method the crystal would order only below about 10 K, if at all, unless other pairs of spins couple more strongly.", "Through its 6 O, Co shares corners with 6 P. Through their 4 O, P1 and P2 each share corners with 1 Co and 3 P (P–O–P 129 to 149°). Through their 4 O, P3 and P4 each share corners with 2 Co and 2 P (P–O–P 129 to 139°).", "The relaxed crystal is itself among the listed phases, one from the Materials Project, and the Materials Project or the COD lists a sample in its space group.", "The magnetic order is undecided, since the lowest states are too close to rank with confidence.", "The gap depends on the order: in r²SCAN+U and on the same k-points, another state, with opposed spins and no net moment, has a gap that is 0.14 eV wider.", "Occupations of the d shells' natural orbitals, out of 1 for each spin, with U = 2.3 eV on Co: Co, majority 1.00 × 3, 0.99 × 2 and minority 1.00, 0.99, 0.09, 0.08, 0.03.", "The electrons with a U may settle in several states, and this is the lowest that a search found in this cell.", "The band gap is indirect, from the zone-boundary point k = (0.5, 0, 0) to the zone-boundary point k = (0, 0, 0.5). Both edges of the gap belong to the minority spin. The least direct gap within one spin lies at the zone-boundary point k = (0.5, 0, 0). Here k is in the reciprocal axes of the conventional cell."]}, "run_times": {"relaxation_and_ground_state": ["The learned potential PET-OMat, first guess at the structure, which DFT may not use (64 atoms): 13 s on 4 vCPUs (Intel Xeon).", "r²SCAN+U single point, 27 runs: from 11 s (64 atoms, 15 k-points, light settings) to 2.2 min (64 atoms, 48 k-points, spin-polarised) on 16 vCPUs, summing to 22 min.", "r²SCAN+U search for the lowest filling of the orbitals, 2 runs (64 atoms, 6 k-points, spin-polarised, light settings): 31 s to 5.6 min each on 16 vCPUs (AMD EPYC).", "r²SCAN+U relaxation (64 atoms, 15 k-points, spin-polarised, 7 steps): 59 s on 16 vCPUs (AMD EPYC).", "r²SCAN+U single point with band energies, 2 runs (64 atoms, 48 k-points, spin-polarised): 67 s (bands at 20 k-points) and 2.0 min (bands at 45 k-points) on 16 vCPUs (AMD EPYC).", "Together these used 8.6 vCPU-hours."]}}